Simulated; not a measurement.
{"formula": "KDy2Cl7", "space_group": "P2_1/c", "property": "infrared spectrum", "method": {"name": "r²SCAN+rVV10, from the harmonic vibrations at Γ and the Born charges, with the response to a field in r²SCAN", "program": "our DFT code", "known_error": "In our tests of r²SCAN on 200 measured infrared and Raman lines of 41 crystals, half of the frequencies were within 1.6% and nine in ten within 7%, soft ones worst, but no intensity was compared with a measurement; none of those tests used our PAW files with 4f in the core."}, "notes": ["By symmetry, the optical modes are 30Ag + 30Bg, seen in Raman spectra alone; and 29Au + 28Bu, seen in infrared spectra alone.", "Only a few kinds of bond are examined in naming a mode's motion, so it may also stretch others.", "The lines are at their harmonic, transverse frequencies. Stability away from Γ wasn't calculated. Intensities are areas, averaged over directions and for a mole of the formula as it's written. A relative one has the largest as 100, and is null where symmetry forbids the line. Brackets give the direction of the field that is absorbed. Only the main shares of the kinetic energy are given.", "The remaining notes are on the crystal's structure and ground state.", "Dy is calculated as trivalent, with its 4f electrons held in the core, so their moment and levels are left out. Its PAW file is pslibrary's, regenerated with an added f projector that was set by agreement with VASP.", "The gap in r²SCAN+rVV10 is usually too narrow, but the 4f levels that are left out, above all Pr's and Tb's, can really lie inside a wide gap, and make the real one narrower still."], "caution": "Some of these results are doubtful; see the notes after them.", "structure": {"cell": {"a": 6.82, "b": 12.525, "c": 12.459, "beta": 90.4}, "sites": [["K", "4e", 0.3018, 0.2089, 0.4591], ["Dy", "4e", 0.2097, 0.6614, 0.7532], ["Dy", "4e", 0.2872, 0.5363, 0.2626], ["Cl", "4e", 0.0153, 0.6713, 0.3349], ["Cl", "4e", 0.0627, 0.067, 0.6217], ["Cl", "4e", 0.0605, 0.0918, 0.8852], ["Cl", "4e", 0.2357, 0.6844, 0.0994], ["Cl", "4e", 0.4222, 0.5223, 0.8716], ["Cl", "4e", 0.4556, 0.5707, 0.6132], ["Cl", "4e", 0.5072, 0.7085, 0.3197]], "relaxed_in": "r²SCAN+rVV10", "starting_structure": "a measured one from the Crystallography Open Database"}, "values": {"infrared_active_lines": 57, "strongest_line_cm-1": 229, "its_intensity_km_per_mol": 213, "total_intensity_km_per_mol": 1452, "highest_polar_longitudinal_frequency_cm-1": 281, "lines": [{"frequency_cm-1": 16, "symmetry": "Bg", "relative_intensity": null, "raman_active": true, "kinetic_energy": "Dy 49%, Cl 49%"}, {"frequency_cm-1": 21, "symmetry": "Ag", "relative_intensity": null, "raman_active": true, "kinetic_energy": "Cl 64%, Dy 21%"}, {"frequency_cm-1": 22, "symmetry": "Ag", "relative_intensity": null, "raman_active": true, "kinetic_energy": "Dy 51%, Cl 42%"}, {"frequency_cm-1": 26, "symmetry": "Au (∥ b)", "relative_intensity": 0, "raman_active": false, "kinetic_energy": "Cl 79%"}, {"frequency_cm-1": 31, "symmetry": "Au (∥ b)", "relative_intensity": 0, "raman_active": false, "kinetic_energy": "Cl 60%, Dy 35%"}, {"frequency_cm-1": 33, "symmetry": "Bu (⊥ b)", "relative_intensity": 4, "raman_active": false, "kinetic_energy": "Cl 83%, K 16%"}, {"frequency_cm-1": 37, "symmetry": "Bg", "relative_intensity": null, "raman_active": true, "kinetic_energy": "Cl 78%"}, {"frequency_cm-1": 38, "symmetry": "Ag", "relative_intensity": null, "raman_active": true, "kinetic_energy": "Cl 69%, Dy 27%"}, {"frequency_cm-1": 41, "symmetry": "Au (∥ b)", "relative_intensity": 0, "raman_active": false, "kinetic_energy": "Cl 50%, Dy 49%"}, {"frequency_cm-1": 45, "symmetry": "Au (∥ b)", "relative_intensity": 0, "raman_active": false, "kinetic_energy": "Dy 56%, Cl 37%"}, {"frequency_cm-1": 46, "symmetry": "Bg", "relative_intensity": null, "raman_active": true, "kinetic_energy": "Dy 52%, Cl 42%"}, {"frequency_cm-1": 48, "symmetry": "Ag", "relative_intensity": null, "raman_active": true, "kinetic_energy": "Dy 57%, Cl 32%"}, {"frequency_cm-1": 52, "symmetry": "Ag", "relative_intensity": null, "raman_active": true, "kinetic_energy": "Dy 53%, Cl 40%"}, {"frequency_cm-1": 53, "symmetry": "Bu (⊥ b)", "relative_intensity": 3, "raman_active": false, "kinetic_energy": "Cl 83%"}, {"frequency_cm-1": 57, "symmetry": "Au (∥ b)", "relative_intensity": 0, "raman_active": false, "kinetic_energy": "Cl 67%, K 25%"}, {"frequency_cm-1": 57, "symmetry": "Bg", "relative_intensity": null, "raman_active": true, "kinetic_energy": "Cl 63%, K 33%"}, {"frequency_cm-1": 63, "symmetry": "Ag", "relative_intensity": null, "raman_active": true, "kinetic_energy": "Cl 76%, Dy 16%"}, {"frequency_cm-1": 67, "symmetry": "Bu (⊥ b)", "relative_intensity": 4, "raman_active": false, "kinetic_energy": "K 41%, Cl 35%, Dy 24%"}, {"frequency_cm-1": 69, "symmetry": "Ag", "relative_intensity": null, "raman_active": true, "kinetic_energy": "K 46%, Dy 34%, Cl 20%"}, {"frequency_cm-1": 70, "symmetry": "Bg", "relative_intensity": null, "raman_active": true, "kinetic_energy": "Cl 34%, Dy 34%, K 32%"}, {"frequency_cm-1": 75, "symmetry": "Bg", "relative_intensity": null, "raman_active": true, "kinetic_energy": "Dy 70%, K 15%"}, {"frequency_cm-1": 75, "symmetry": "Bu (⊥ b)", "relative_intensity": 0, "raman_active": false, "kinetic_energy": "Dy 64%, Cl 24%"}, {"frequency_cm-1": 77, "symmetry": "Bg", "relative_intensity": null, "raman_active": true, "kinetic_energy": "Dy 39%, K 38%, Cl 23%"}, {"frequency_cm-1": 79, "symmetry": "Au (∥ b)", "relative_intensity": 0, "raman_active": false, "kinetic_energy": "K 49%, Dy 33%, Cl 18%"}, {"frequency_cm-1": 80, "symmetry": "Bu (⊥ b)", "relative_intensity": 4, "raman_active": false, "kinetic_energy": "K 38%, Dy 33%, Cl 29%"}, {"frequency_cm-1": 80, "symmetry": "Ag", "relative_intensity": null, "raman_active": true, "kinetic_energy": "K 77%"}, {"frequency_cm-1": 83, "symmetry": "Au (∥ b)", "relative_intensity": 0, "raman_active": false, "kinetic_energy": "Cl 43%, Dy 29%, K 28%"}, {"frequency_cm-1": 88, "symmetry": "Bg", "relative_intensity": null, "raman_active": true, "kinetic_energy": "K 48%, Cl 44%"}, {"frequency_cm-1": 89, "symmetry": "Bu (⊥ b)", "relative_intensity": 7, "raman_active": false, "kinetic_energy": "Cl 51%, K 36%"}, {"frequency_cm-1": 93, "symmetry": "Au (∥ b)", "relative_intensity": 1, "raman_active": false, "kinetic_energy": "K 37%, Cl 35%, Dy 28%"}, {"frequency_cm-1": 94, "symmetry": "Bu (⊥ b)", "relative_intensity": 0, "raman_active": false, "kinetic_energy": "Dy 55%, Cl 28%, K 17%"}, {"frequency_cm-1": 95, "symmetry": "Bg", "relative_intensity": null, "raman_active": true, "kinetic_energy": "Cl 66%, Dy 32%"}, {"frequency_cm-1": 95, "symmetry": "Ag", "relative_intensity": null, "raman_active": true, "kinetic_energy": "Cl 50%, Dy 38%"}, {"frequency_cm-1": 101, "symmetry": "Bu (⊥ b)", "relative_intensity": 14, "raman_active": false, "kinetic_energy": "Cl 48%, K 40%"}, {"frequency_cm-1": 106, "symmetry": "Bg", "relative_intensity": null, "raman_active": true, "kinetic_energy": "Dy 39%, Cl 39%, K 21%"}, {"frequency_cm-1": 108, "symmetry": "Ag", "relative_intensity": null, "raman_active": true, "kinetic_energy": "Cl 61%, K 21%, Dy 18%"}, {"frequency_cm-1": 108, "symmetry": "Au (∥ b)", "relative_intensity": 2, "raman_active": false, "kinetic_energy": "Cl 43%, K 38%, Dy 19%"}, {"frequency_cm-1": 110, "symmetry": "Bu (⊥ b)", "relative_intensity": 2, "raman_active": false, "kinetic_energy": "Dy 57%, Cl 37%"}, {"frequency_cm-1": 110, "symmetry": "Au (∥ b)", "relative_intensity": 0, "raman_active": false, "kinetic_energy": "K 53%, Cl 36%"}, {"frequency_cm-1": 112, "symmetry": "Ag", "relative_intensity": null, "raman_active": true, "kinetic_energy": "Cl 46%, K 38%, Dy 16%"}, {"frequency_cm-1": 116, "symmetry": "Bg", "relative_intensity": null, "raman_active": true, "kinetic_energy": "Dy 61%, Cl 32%"}, {"frequency_cm-1": 117, "symmetry": "Bu (⊥ b)", "relative_intensity": 2, "raman_active": false, "kinetic_energy": "Dy 68%, Cl 22%"}, {"frequency_cm-1": 118, "symmetry": "Au (∥ b)", "relative_intensity": 4, "raman_active": false, "kinetic_energy": "Cl 74%, Dy 16%"}, {"frequency_cm-1": 120, "symmetry": "Bg", "relative_intensity": null, "raman_active": true, "kinetic_energy": "Cl 41%, Dy 40%, K 20%"}, {"frequency_cm-1": 120, "symmetry": "Bu (⊥ b)", "relative_intensity": 10, "raman_active": false, "kinetic_energy": "Cl 84%"}, {"frequency_cm-1": 123, "symmetry": "Ag", "relative_intensity": null, "raman_active": true, "kinetic_energy": "Cl 64%, Dy 20%, K 15%"}, {"frequency_cm-1": 127, "symmetry": "Bu (⊥ b)", "relative_intensity": 1, "raman_active": false, "kinetic_energy": "Cl 55%, K 40%"}, {"frequency_cm-1": 127, "symmetry": "Bg", "relative_intensity": null, "raman_active": true, "kinetic_energy": "Cl 76%, K 18%"}, {"frequency_cm-1": 130, "symmetry": "Au (∥ b)", "relative_intensity": 8, "raman_active": false, "kinetic_energy": "Dy 77%, Cl 23%"}, {"frequency_cm-1": 130, "symmetry": "Bg", "relative_intensity": null, "raman_active": true, "kinetic_energy": "Cl 54%, K 31%"}, {"frequency_cm-1": 132, "symmetry": "Ag", "relative_intensity": null, "raman_active": true, "kinetic_energy": "Dy 80%"}, {"frequency_cm-1": 135, "symmetry": "Ag", "relative_intensity": null, "raman_active": true, "kinetic_energy": "Cl 82%"}, {"frequency_cm-1": 138, "symmetry": "Au (∥ b)", "relative_intensity": 3, "raman_active": false, "kinetic_energy": "Cl 81%"}, {"frequency_cm-1": 142, "symmetry": "Au (∥ b)", "relative_intensity": 23, "raman_active": false, "kinetic_energy": "Cl 74%, Dy 20%"}, {"frequency_cm-1": 144, "symmetry": "Ag", "relative_intensity": null, "raman_active": true, "kinetic_energy": "Cl 74%, Dy 24%"}, {"frequency_cm-1": 150, "symmetry": "Bu (⊥ b)", "relative_intensity": 37, "raman_active": false, "kinetic_energy": "Cl 82%, Dy 16%"}, {"frequency_cm-1": 150, "symmetry": "Au (∥ b)", "relative_intensity": 90, "raman_active": false, "kinetic_energy": "Cl 59%, Dy 25%, K 16%"}, {"frequency_cm-1": 151, "symmetry": "Bg", "relative_intensity": null, "raman_active": true, "kinetic_energy": "Cl 81%, Dy 17%"}, {"frequency_cm-1": 152, "symmetry": "Ag", "relative_intensity": null, "raman_active": true, "kinetic_energy": "Cl 66%, Dy 19%"}, {"frequency_cm-1": 156, "symmetry": "Bu (⊥ b)", "relative_intensity": 23, "raman_active": false, "kinetic_energy": "Cl 82%"}, {"frequency_cm-1": 158, "symmetry": "Bg", "relative_intensity": null, "raman_active": true, "kinetic_energy": "Cl 82%"}, {"frequency_cm-1": 171, "symmetry": "Au (∥ b)", "relative_intensity": 2, "raman_active": false, "kinetic_energy": "Cl 98%", "motion": "stretches Dy–Cl"}, {"frequency_cm-1": 174, "symmetry": "Bu (⊥ b)", "relative_intensity": 2, "raman_active": false, "kinetic_energy": "Cl 97%", "motion": "stretches Dy–Cl"}, {"frequency_cm-1": 175, "symmetry": "Ag", "relative_intensity": null, "raman_active": true, "kinetic_energy": "Cl 94%", "motion": "stretches Dy–Cl"}, {"frequency_cm-1": 175, "symmetry": "Bu (⊥ b)", "relative_intensity": 10, "raman_active": false, "kinetic_energy": "Cl 96%", "motion": "stretches Dy–Cl"}, {"frequency_cm-1": 175, "symmetry": "Bg", "relative_intensity": null, "raman_active": true, "kinetic_energy": "Cl 97%", "motion": "stretches Dy–Cl"}, {"frequency_cm-1": 177, "symmetry": "Au (∥ b)", "relative_intensity": 33, "raman_active": false, "kinetic_energy": "Cl 91%", "motion": "stretches Dy–Cl"}, {"frequency_cm-1": 179, "symmetry": "Bg", "relative_intensity": null, "raman_active": true, "kinetic_energy": "Cl 96%", "motion": "stretches Dy–Cl"}, {"frequency_cm-1": 181, "symmetry": "Ag", "relative_intensity": null, "raman_active": true, "kinetic_energy": "Cl 97%", "motion": "stretches Dy–Cl"}, {"frequency_cm-1": 183, "symmetry": "Bu (⊥ b)", "relative_intensity": 0, "raman_active": false, "kinetic_energy": "Cl 96%", "motion": "stretches Dy–Cl"}, {"frequency_cm-1": 186, "symmetry": "Au (∥ b)", "relative_intensity": 1, "raman_active": false, "kinetic_energy": "Cl 96%", "motion": "stretches Dy–Cl"}, {"frequency_cm-1": 191, "symmetry": "Bg", "relative_intensity": null, "raman_active": true, "kinetic_energy": "Cl 98%", "motion": "stretches Dy–Cl"}, {"frequency_cm-1": 192, "symmetry": "Ag", "relative_intensity": null, "raman_active": true, "kinetic_energy": "Cl 98%", "motion": "stretches Dy–Cl"}, {"frequency_cm-1": 197, "symmetry": "Bg", "relative_intensity": null, "raman_active": true, "kinetic_energy": "Cl 96%", "motion": "stretches Dy–Cl"}, {"frequency_cm-1": 198, "symmetry": "Au (∥ b)", "relative_intensity": 0, "raman_active": false, "kinetic_energy": "Cl 97%", "motion": "stretches Dy–Cl"}, {"frequency_cm-1": 199, "symmetry": "Ag", "relative_intensity": null, "raman_active": true, "kinetic_energy": "Cl 95%", "motion": "stretches Dy–Cl"}, {"frequency_cm-1": 199, "symmetry": "Bu (⊥ b)", "relative_intensity": 68, "raman_active": false, "kinetic_energy": "Cl 93%", "motion": "stretches Dy–Cl"}, {"frequency_cm-1": 202, "symmetry": "Bu (⊥ b)", "relative_intensity": 2, "raman_active": false, "kinetic_energy": "Cl 97%", "motion": "stretches Dy–Cl"}, {"frequency_cm-1": 202, "symmetry": "Au (∥ b)", "relative_intensity": 54, "raman_active": false, "kinetic_energy": "Cl 89%", "motion": "stretches Dy–Cl"}, {"frequency_cm-1": 203, "symmetry": "Bg", "relative_intensity": null, "raman_active": true, "kinetic_energy": "Cl 95%", "motion": "stretches Dy–Cl"}, {"frequency_cm-1": 205, "symmetry": "Ag", "relative_intensity": null, "raman_active": true, "kinetic_energy": "Cl 89%", "motion": "stretches Dy–Cl"}, {"frequency_cm-1": 208, "symmetry": "Ag", "relative_intensity": null, "raman_active": true, "kinetic_energy": "Cl 93%", "motion": "stretches Dy–Cl"}, {"frequency_cm-1": 209, "symmetry": "Bu (⊥ b)", "relative_intensity": 7, "raman_active": false, "kinetic_energy": "Cl 97%", "motion": "stretches Dy–Cl"}, {"frequency_cm-1": 210, "symmetry": "Au (∥ b)", "relative_intensity": 8, "raman_active": false, "kinetic_energy": "Cl 86%", "motion": "stretches Dy–Cl"}, {"frequency_cm-1": 214, "symmetry": "Bg", "relative_intensity": null, "raman_active": true, "kinetic_energy": "Cl 98%", "motion": "stretches Dy–Cl"}, {"frequency_cm-1": 219, "symmetry": "Au (∥ b)", "relative_intensity": 0, "raman_active": false, "kinetic_energy": "Cl 80%, Dy 19%", "motion": "stretches Dy–Cl"}, {"frequency_cm-1": 220, "symmetry": "Au (∥ b)", "relative_intensity": 32, "raman_active": false, "kinetic_energy": "Cl 89%", "motion": "stretches Dy–Cl"}, {"frequency_cm-1": 221, "symmetry": "Ag", "relative_intensity": null, "raman_active": true, "kinetic_energy": "Cl 90%", "motion": "stretches Dy–Cl"}, {"frequency_cm-1": 221, "symmetry": "Bu (⊥ b)", "relative_intensity": 99, "raman_active": false, "kinetic_energy": "Cl 85%", "motion": "stretches Dy–Cl"}, {"frequency_cm-1": 222, "symmetry": "Bg", "relative_intensity": null, "raman_active": true, "kinetic_energy": "Cl 87%", "motion": "stretches Dy–Cl"}, {"frequency_cm-1": 227, "symmetry": "Ag", "relative_intensity": null, "raman_active": true, "kinetic_energy": "Cl 92%", "motion": "stretches Dy–Cl"}, {"frequency_cm-1": 228, "symmetry": "Au (∥ b)", "relative_intensity": 0, "raman_active": false, "kinetic_energy": "Cl 88%", "motion": "stretches Dy–Cl"}, {"frequency_cm-1": 229, "symmetry": "Bu (⊥ b)", "relative_intensity": 100, "raman_active": false, "kinetic_energy": "Cl 68%, Dy 32%", "motion": "stretches Dy–Cl"}, {"frequency_cm-1": 234, "symmetry": "Ag", "relative_intensity": null, "raman_active": true, "kinetic_energy": "Cl 82%, Dy 18%", "motion": "stretches Dy–Cl"}, {"frequency_cm-1": 234, "symmetry": "Bu (⊥ b)", "relative_intensity": 0, "raman_active": false, "kinetic_energy": "Cl 84%, Dy 16%", "motion": "stretches Dy–Cl"}, {"frequency_cm-1": 238, "symmetry": "Au (∥ b)", "relative_intensity": 2, "raman_active": false, "kinetic_energy": "Cl 95%", "motion": "stretches Dy–Cl"}, {"frequency_cm-1": 239, "symmetry": "Bu (⊥ b)", "relative_intensity": 0, "raman_active": false, "kinetic_energy": "Cl 89%", "motion": "stretches Dy–Cl"}, {"frequency_cm-1": 241, "symmetry": "Au (∥ b)", "relative_intensity": 0, "raman_active": false, "kinetic_energy": "Cl 87%", "motion": "stretches Dy–Cl"}, {"frequency_cm-1": 242, "symmetry": "Ag", "relative_intensity": null, "raman_active": true, "kinetic_energy": "Cl 88%", "motion": "stretches Dy–Cl"}, {"frequency_cm-1": 244, "symmetry": "Bg", "relative_intensity": null, "raman_active": true, "kinetic_energy": "Cl 92%", "motion": "stretches Dy–Cl"}, {"frequency_cm-1": 245, "symmetry": "Bu (⊥ b)", "relative_intensity": 3, "raman_active": false, "kinetic_energy": "Cl 94%", "motion": "stretches Dy–Cl"}, {"frequency_cm-1": 248, "symmetry": "Bg", "relative_intensity": null, "raman_active": true, "kinetic_energy": "Cl 86%", "motion": "stretches Dy–Cl"}, {"frequency_cm-1": 249, "symmetry": "Bg", "relative_intensity": null, "raman_active": true, "kinetic_energy": "Cl 85%", "motion": "stretches Dy–Cl"}, {"frequency_cm-1": 251, "symmetry": "Ag", "relative_intensity": null, "raman_active": true, "kinetic_energy": "Cl 85%", "motion": "stretches Dy–Cl"}, {"frequency_cm-1": 253, "symmetry": "Au (∥ b)", "relative_intensity": 0, "raman_active": false, "kinetic_energy": "Cl 91%", "motion": "stretches Dy–Cl"}, {"frequency_cm-1": 253, "symmetry": "Bu (⊥ b)", "relative_intensity": 1, "raman_active": false, "kinetic_energy": "Cl 97%", "motion": "stretches Dy–Cl"}, {"frequency_cm-1": 256, "symmetry": "Ag", "relative_intensity": null, "raman_active": true, "kinetic_energy": "Cl 90%", "motion": "stretches Dy–Cl"}, {"frequency_cm-1": 257, "symmetry": "Bg", "relative_intensity": null, "raman_active": true, "kinetic_energy": "Cl 95%", "motion": "stretches Dy–Cl"}, {"frequency_cm-1": 265, "symmetry": "Bg", "relative_intensity": null, "raman_active": true, "kinetic_energy": "Cl 79%, Dy 21%", "motion": "stretches Dy–Cl"}, {"frequency_cm-1": 269, "symmetry": "Au (∥ b)", "relative_intensity": 0, "raman_active": false, "kinetic_energy": "Cl 95%", "motion": "stretches Dy–Cl"}, {"frequency_cm-1": 270, "symmetry": "Ag", "relative_intensity": null, "raman_active": true, "kinetic_energy": "Cl 97%", "motion": "stretches Dy–Cl"}, {"frequency_cm-1": 271, "symmetry": "Bu (⊥ b)", "relative_intensity": 0, "raman_active": false, "kinetic_energy": "Cl 97%", "motion": "stretches Dy–Cl"}, {"frequency_cm-1": 271, "symmetry": "Bg", "relative_intensity": null, "raman_active": true, "kinetic_energy": "Cl 88%", "motion": "stretches Dy–Cl"}, {"frequency_cm-1": 276, "symmetry": "Au (∥ b)", "relative_intensity": 5, "raman_active": false, "kinetic_energy": "Cl 99%", "motion": "stretches Dy–Cl"}, {"frequency_cm-1": 277, "symmetry": "Ag", "relative_intensity": null, "raman_active": true, "kinetic_energy": "Cl 98%", "motion": "stretches Dy–Cl"}, {"frequency_cm-1": 279, "symmetry": "Bg", "relative_intensity": null, "raman_active": true, "kinetic_energy": "Cl 87%", "motion": "stretches Dy–Cl"}, {"frequency_cm-1": 279, "symmetry": "Bu (⊥ b)", "relative_intensity": 1, "raman_active": false, "kinetic_energy": "Cl 87%", "motion": "stretches Dy–Cl"}]}, "ground_state": {"method": "r²SCAN+rVV10", "program": "our DFT code", "energy_above_hull_meV_per_atom": 0, "magnetic_order_without_4f_moments": "none"}, "notes_on_the_results": {"notes": ["The second strongest line, at 221 cm⁻¹, is 99% as strong as the strongest, so a small error could make them change places.", "The Born charges, as means over directions and each element's atoms, are 1.27 for K, 3.42 for Dy and −1.16 for Cl. A line's dipole needn't follow from the mean Born charges, since their principal values run from 2.66 to 3.95 for Dy and from −1.85 to −0.54 for Cl.", "The lowest vibration at Γ, at 16 cm⁻¹, is too near zero to tell whether the crystal would distort.", "The remaining notes are on the crystal's structure and ground state.", "The crystal's relaxation moved far from the starting structure."]}, "run_times": {"this_property": ["Our DFT code, r²SCAN+rVV10 finite-difference Γ-point phonons with their ground state (40 atoms, 8 k-points): 4.8 h on 16 vCPUs (Intel Xeon).", "Our DFT code, r²SCAN DFPT permittivity and Born charges with their ground state (40 atoms, 8 k-points, 48-point k-mesh for the field's response in a reduced basis): 13 min on 16 vCPUs (Intel Xeon).", "Together these used 79 vCPU-hours."]}}